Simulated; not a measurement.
{"formula": "RbZn4(BO3)3", "space_group": "P2/c", "property": "point defect", "of": {"defect": "interstitial Rb"}, "method": {"name": "r²SCAN supercell at one k-point, searched from several starting structures in PBEsol, relaxed in VASP, given its energies by single points in our DFT code, corrected for its size, and set against HSE06's band edges", "program": "VASP 6.6.1 for the supercells' structures, with our DFT code for their energies, our DFT code for the band edges and the permittivity, and pydefect 0.10.1 for the correction", "known_error": "This sort of defect wasn't checked systematically, but donors' levels deeper than 0.1 eV were 0.4 eV from measured ones on average, and anion vacancies' 0.6 eV; formation energies were 0.5 eV off for Schottky and Frenkel pairs, nearly all in halides, and a like calculation of neutral oxygen vacancies was 0.8 eV off. All those tests but the oxygen vacancies' had VASP's energies for the supercells, and not our DFT code's. The cells weren't relaxed again in our DFT code, which would usually change the energies only slightly."}, "notes": ["Charges from +1 to −1 were calculated, in a supercell of 68 atoms whose images lie 8.5 Å apart. There, at one mean-value k-point, away from Γ, VASP relaxed six defect structures with PBEsol, and then, with r²SCAN, the best at each charge that the defect held. A relaxation stops, often at its first step in the second functional, once it is predicted to gain under 4 meV more in the first or 8 meV in the second, and that gain is counted. One that runs out of steps may have up to 50 meV left. The size correction (after Kumagai and Oba) uses a static permittivity of 6.7 to 8.2 by axis.", "Only its likeliest places were calculated, so a lower one may have been missed. Only the nearest neighbours are listed, so longer bonds may be left out. HSE06 often makes so wide a gap too narrow, by a few tenths of an eV or, in the widest, by over 2 eV, so levels may lie further from one edge or both than is given, and one just inside the true gap may be missed. The edges' error also passes into the formation energies of charged states, and of those with a shallow or localised carrier.", "The remaining notes are on the crystal's structure and ground state.", "The gap in r²SCAN is typically 20 to 30% too narrow, by our tests."], "caution": "Some of these results are doubtful; see the notes after them.", "structure": {"cell": {"a": 6.854, "b": 5, "c": 12.696, "beta": 92.46}, "sites": [["Rb", "2e", 0, 0.2289, 0.25], ["Zn", "4g", 0.209, 0.3348, 0.5609], ["Zn", "4g", 0.487, 0.1494, 0.1246], ["B", "2f", 0.5, 0.6538, 0.25], ["B", "4g", 0.1897, 0.1531, 0.9535], ["O", "2f", 0.5, 0.3773, 0.25], ["O", "4g", 0.0436, 0.2525, 0.8914], ["O", "4g", 0.2628, 0.1057, 0.4381], ["O", "4g", 0.2737, 0.2956, 0.0378], ["O", "4g", 0.4065, 0.2087, 0.669]], "relaxed_in": "r²SCAN", "starting_structure": "a measured one from the Crystallography Open Database"}, "values": {"host_band_gap_eV": 4.76, "stable_charges": [1, 0], "further_charges_may_be_stable": true, "transition_levels": [{"charges": "+1/0", "above_valence_band_eV": null, "below_conduction_band_eV": null}], "formation_energy_with_fermi_level_at_valence_band_top_eV": {"+1": -1.1, "0": null}, "formation_energy_with_fermi_level_in_mid_gap_eV": 1.28, "growth_for_these_energies": {"favours_the_defect": "most", "chemical_potentials_from_elements_at_0_K_eV": {"Rb": -1.66}, "in_equilibrium_with": ["elemental Zn", "solid ZnO from the Materials Project", "solid Rb₂B₄O₇ from the Materials Project", "solid Zn₄B₆O₁₃ from the Materials Project"]}, "opposite_growth": {"chemical_potentials_from_elements_at_0_K_eV": {"Rb": -2.75}, "in_equilibrium_with": ["O₂ gas at 1000 K and 1 bar", "solid ZnO from the Materials Project", "solid Rb₂B₄O₇ from the Materials Project", "solid Zn₄B₆O₁₃ from the Materials Project"], "adds_to_formation_energy_eV": 1.09}, "unpaired_electrons": {"+1": 0, "0": 1}}, "ground_state": {"method": "r²SCAN", "program": "our DFT code", "energy_above_hull_meV_per_atom": 4, "magnetic_order": "none"}, "notes_on_the_results": {"notes": ["Aligned by the mean electrostatic potential, HSE06's valence-band top lies 0.91 eV below r²SCAN's, and its conduction-band bottom 0.41 eV above r²SCAN's, whose gap is 3.44 eV with the supercell's settings. Unless it is said below, a deep level stays put while those edges move, so its depth changes by that edge's shift.", "The formation energies and levels are from single points in our DFT code with r²SCAN, at the same k-point, on the structures that VASP relaxed: the perfect cell's and the defect's at charges of +1, 0 and −1, and also as the trapped electron distorts it. The elements' energies are our DFT code's too, as the chemical potentials are. The structures, the spins, the orbitals that decide which states count and the relaxation that follows a capture are VASP's. So are r²SCAN's own gap and band edges above.", "It isn't known whether the defect can turn negative.", "At a charge of +1, it has 5 O at 2.58 to 3.03 Å, 2 B at 2.77 to 2.94 Å, 1 Rb at 2.97 Å and 1 Zn at 3.11 Å, and one Rb atom has moved 1.1 Å away from it. At a charge of 0 the defect has the localised electron. 38% of its orbital is on one Zn, with 11% on one Rb and 19% in all on two O nearby. The Zn's 4 bonds to O, of 1.92 to 2.00 Å, lengthen by between 0.07 and 0.43 Å. The Zn moves 0.27 Å relative to those neighbours.", "These energies put the crystal 4 meV per atom above its competing phases of other formulas, which is within the functional's error, so it is taken as level with them, which narrows the chemical potentials' range or fixes them. From its element at 0 K, whatever else that would form, it costs 1.66 eV less.", "The following capture's numbers are only for information, and aren't settled, since the energy of one of its two charges isn't. At a charge of 0 the defect can capture a hole from the valence-band top, which frees 4.39 eV. The atoms then move, by 6.2 amu^½ Å in mass-weighted distance, and give 1.94 eV to phonons, so the emission peaks at 2.45 eV. Of that relaxation, 0.39 eV is the correction for the cell's size, mostly for the ions' polarisation beyond it. The motion and its forces are only those within the cell. By the forces that set off that motion, the phonons' mean energy is 49 meV, and so the Huang–Rhys factor is 39. That makes the band 0.73 eV wide at half its height in the cold, and 0.85 eV at 300 K. The two states' parabolas cross 0.78 eV up, which is the classical barrier to capture without light. Any error in HSE06's gap passes into these energies.", "At a charge of 0 the electron is loosely trapped. In our tests such ones came out up to 1.1 eV deeper than in HSE06, so that charge's energy and levels aren't settled.", "These numbers aren't settled, and are only for information. With the Fermi level at the valence-band top, the formation energy came out at 3.29 eV at a charge of 0. A localised carrier's energy is from an orbital of the distorted cell without it, and moves with its band edge from r²SCAN to HSE06. Counted from the valence-band top, the runs put the level (+1/0) at 4.39 eV.", "O₂ is taken as no richer than at 1000 K and 1 bar, and all else is at 0 K. With the Fermi level less than 1.10 eV above the valence-band top its energy is below zero, so it would form until it had pushed the Fermi level back."]}, "run_times": {"this_property": ["Our DFT code, r²SCAN single point (34 atoms, 24 k-points): 45 s on 4 vCPUs (Intel Xeon).", "Our DFT code, HSE06 single point with band energies (34 atoms, 18 k-points, bands at 1 k-point): 2.6 min on 16 vCPUs (Intel Xeon).", "Our DFT code, r²SCAN single point with band energies (34 atoms, 50 k-points, bands at 4 k-points): 18 s on 16 vCPUs (Intel Xeon).", "Our DFT code, r²SCAN DFPT Γ-point phonons, permittivity and Born charges with their ground state (34 atoms, 24 k-points, further k-points of its own for the field's response): 3.3 min on 16 vCPUs (Intel Xeon).", "pydefect, finite-size charge corrections, 15 runs: 2 to 6 s each on 4 vCPUs, summing to 41 s.", "Our DFT code, r²SCAN single point, 5 runs (1 k-point): from 30 s (69 atoms, charged cell) to 2.2 min (69 atoms, spin-polarised) on 4 vCPUs (Intel Xeon), summing to 4.6 min.", "Our DFT code, r²SCAN single point with band energies (34 atoms, 50 k-points, bands at 12 k-points): 72 s on 4 vCPUs (Intel Xeon).", "Its runs, timed or not, include those on the perfect crystal, and any on an element, but not those behind its hull of competing phases."]}}